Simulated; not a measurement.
{"formula": "CdVO3Cl", "space_group": "Pnma", "property": "effective masses", "method": {"name": "r²SCAN without spin–orbit coupling or phonons, as the bare bands' conductivity masses, averaged over each edge's carriers at 300 K", "program": "The DFT code and BoltzTraP2 26.3.1"}, "notes": ["A carrier's mass is the harmonic mean over directions.", "The distance to the next band is the least at one k-point, among the states within 0.1 eV of the edge.", "Values are capped at 50 mₑ. A heavier mass is only rough, and the interpolation's noise can make it far too light.", "Coordinates of k are in the reciprocal axes of the conventional cell.", "The remaining notes are on the crystal's structure and ground state.", "In our tests on thirteen oxides of pentavalent V, the gap in r²SCAN was from 13% narrower than the measured one to 30% wider, and more often wider."], "caution": "Some of these results are doubtful; see the notes after them.", "values": {"electron_mass_mₑ": 8.4, "electron_masses_by_direction_mₑ": {"along b": 4.0, "along c": 10, "along a": "over 50"}, "electron_density_of_states_mass_mₑ": 15, "effective_density_of_conduction_states_at_300_K_per_cm3": 1.4e+21, "conduction_bottom_at": "near k = (0, 0.45, 0)", "distance_to_the_next_conduction_band_eV": 0.0, "hole_mass_mₑ": 5.5, "hole_masses_by_direction_mₑ": {"along b": 3.6, "along c": 6.9, "along a": 8.0}, "hole_density_of_states_mass_mₑ": 12, "effective_density_of_valence_states_at_300_K_per_cm3": 1e+21, "valence_top_at": "near k = (0, 0.29, 0.33)", "distance_to_the_next_valence_band_eV": 0.0}, "structure": {"cell": {"a": 15.822, "b": 3.643, "c": 6.864}, "sites": [["Cd", "4c", 0.1676, 0.25, 0.0769], ["V", "4c", 0.4962, 0.25, 0.8181], ["O", "4c", 0.0088, 0.25, 0.3953], ["O", "4c", 0.0786, 0.25, 0.822], ["O", "4c", 0.4074, 0.25, 0.6819], ["Cl", "4c", 0.2307, 0.25, 0.4401]], "relaxed_in": "r²SCAN", "starting_structure": "a calculated one from the Materials Project"}, "ground_state": {"method": "r²SCAN", "program": "dft", "energy_above_hull_meV_per_atom": 4, "magnetic_order": "none"}, "notes_on_the_results": {"notes": ["Electrons, whose edge lies at a point near k = (0, 0.45, 0): 3.99 mₑ along b, 10.2 along c and 130 along a, with a harmonic mean of 8.43. Their density-of-states mass, with all bands and valleys, is 14.9 mₑ. At the edge's own wavevector, the next band lies 0.01 eV higher. Among the states within 0.1 eV of the edge, that vertical distance falls to zero.", "HSE06 puts the valence top at Γ, so the holes' masses may differ from these."], "on_the_method": {"known_error": "We have no test on bands as narrow as its electrons' and holes', whose masses depend strongly on the functional, and whose real carriers often hop as small polarons."}}, "run_times": {"this_property": ["r²SCAN single point with band energies, 6 runs (24 atoms, 30 k-points): from 7 s (bands at 36 k-points) to 53 s (bands at 320 k-points) on 16 vCPUs (AMD EPYC), summing to 3.4 min.", "r²SCAN single point with band energies (24 atoms, 30 k-points, bands at 2 k-points): 13 s on 4 vCPUs (AMD EPYC).", "BoltzTraP2, band interpolation and Boltzmann transport (24 atoms, 14 bands, 547 irreducible k-points): 12 s on 4 vCPUs (AMD EPYC).", "Together these used 56 vCPU-minutes."]}}